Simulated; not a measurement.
{"formula": "KCaFeCl5", "space_group": "C2/c", "property": "relaxed structure and formation energy", "method": {"name": "r²SCAN+U+rVV10 (U = 2.5 eV on Fe)", "program": "dft", "known_error": "On oxides and halides with a U in our tests, it missed measured formation enthalpies by 0.03 eV per atom and volumes by 2% on average. Its competing phases and elements may have used any of our builds. Put on one zero, their energies agreed within 0.13 meV per atom in nine of ten, but about one magnetic run in fifty ended in another state."}, "notes": ["A learned potential took the relaxation's first steps, and DFT finished it. No distortion of lower symmetry was looked for, except any that an order of spins or orbitals brings, so the crystal may be unstable against one.", "The hull is built from a list of measured and predicted phases of these elements, in the same method. Most of those were relaxed by a learned potential and then loosely by DFT, which in a few left the potential's cell as it was.", "The energies of the metals with a U, and of O₂, F₂ and Cl₂, each have a shift that is fitted to measured formation enthalpies.", "A label such as Cl1 counts that element's sites, in the structure's order.", "The formation energy is relative to bcc K, fcc Ca, Fe's fitted energy and Cl₂'s fitted energy.", "Our list of phases has no other structure of this formula, so none was compared.", "Its gap is called direct or indirect in the zone of the magnetic cell, which is twice as large as the crystal's primitive cell and folds its bands.", "In our tests on five chlorides and bromides, the gap in r²SCAN with a U was up to 1.5 eV too narrow.", "r²SCAN+U+rVV10 can choose the wrong magnetic order, or give one to a crystal that really has none."], "caution": "Some of these results are doubtful; see the notes after them.", "structure": {"cell": {"a": 8.661, "b": 11.808, "c": 9.582, "beta": 111.93}, "sites": [["K", "4e", 0, 0.348, 0.25], ["Ca", "4a", 0, 0, 0], ["Fe", "4e", 0, 0.6814, 0.25], ["Cl", "4e", 0, 0.0912, 0.25], ["Cl", "8f", 0.1227, 0.2085, 0.6199], ["Cl", "8f", 0.174, 0.4341, 0.9427]], "relaxed_in": "r²SCAN+U+rVV10 (U = 2.5 eV on Fe)", "before_relaxation": {"source": "a calculated one from the Alexandria database", "space_group": "C2/c", "cell": {"a": 8.989, "b": 11.978, "c": 9.85, "beta": 113.27}, "sites": [["K", "4e", 0, 0.3423, 0.25], ["Ca", "4a", 0, 0, 0], ["Fe", "4e", 0, 0.6825, 0.25], ["Cl", "4e", 0, 0.0855, 0.25], ["Cl", "8f", 0.116, 0.2088, 0.6245], ["Cl", "8f", 0.1766, 0.435, 0.9272]]}}, "values": {"formation_energy_eV_per_atom": -2.012, "energy_above_hull_meV_per_atom": 58, "band_gap_eV": 3.03, "gap_is_direct": false, "least_direct_gap_eV": 3.04, "density_g_per_cm3": 2.28, "volume_Å3_per_atom": 28.41, "magnetic_order": "antiferromagnetic", "kind_of_order_is_decided_in_this_method": false, "net_moment_μB_per_formula_unit": 0.0, "dimensions_of_bonding": 3, "is_polar": false, "nearest_neighbours_Å": {"Fe–Cl": 2.32, "Ca–Cl": 2.63, "K–Cl": 3.03}, "neighbours": {"K": "9 Cl (5 at 3.03 to 3.20 and 4 at 3.69 to 3.91 Å)", "Ca": "6 Cl (2 at 2.63, 2 at 2.76 and 2 at 2.78 Å) [CaCl₆ octahedron, angles 83 to 97°]", "Fe": "4 Cl (2 at 2.32 and 2 at 2.34 Å) [FeCl₄ tetrahedron, angles 101 to 118°]", "Cl1": "2 Ca at 2.63 Å (132° apart) and 1 K at 3.03 Å", "Cl2": "1 Fe at 2.32 Å, 1 Ca at 2.76 Å and 2 K at 3.10 and 3.69 Å", "Cl3": "1 Fe at 2.34 Å, 1 Ca at 2.78 Å and 2 K at 3.20 and 3.91 Å"}, "shortest_distances_of_other_pairs_Å": {"K–Fe": 3.94}, "lowest_mixture_of_other_formulas": [{"formula": "KFeCl3", "space_group": "Pnma", "share_of_atoms": 0.625, "formation_energy_eV_per_atom": -1.671, "structure_is_from": "the Materials Project"}, {"formula": "CaCl2", "space_group": "Pbca", "share_of_atoms": 0.375, "formation_energy_eV_per_atom": -2.734, "structure_is_by_analogy": true}], "energy_above_that_mixture_meV_per_atom": 58}, "notes_on_the_results": {"notes": ["The lowest orders that were compared lie within 1 meV per magnetic atom of each other, so in this method the crystal would order only below about 10 K, if at all, unless other pairs of spins couple more strongly.", "Through its 6 Cl, Ca shares corners with 2 Ca (Ca–Cl–Ca 132°) and 4 Fe. Through its 4 Cl, Fe shares corners with 4 Ca. That count leaves out K.", "The CaCl₂ in the mixture lies 10 meV per atom below a measured form, which is in space group Pnnm (COD 1011280).", "The magnetic order is undecided, since the lowest states are too close to rank with confidence.", "The gap depends on the order: in r²SCAN+U+rVV10 and on the same k-points, another state, with a net moment of 4.0 μB per formula unit, has a gap that is 0.06 eV narrower.", "Occupations of the d shells' natural orbitals, out of 1 for each spin, with U = 2.5 eV on Fe: Fe, majority 1.00 × 5 and minority 0.99, 0.10, 0.09, 0.06, 0.05.", "The electrons with a U may settle in several states, and this is the lowest that a search found in this cell."]}, "run_times": {"relaxation_and_ground_state": ["The learned potential PET-OMat, first guess at the structure, which DFT may not use (16 atoms): 7 s on 4 vCPUs (Intel Xeon).", "r²SCAN+U+rVV10 single point, 22 runs (spin-polarised): from 6 s (16 atoms, 3×3×3 k-mesh) to 37 s (16 atoms, 100 k-points) on 16 vCPUs, summing to 6.0 min.", "r²SCAN+U+rVV10 single point (16 atoms, 24 k-points, light settings): 15 s on 4 vCPUs (Intel Xeon).", "r²SCAN+U+rVV10 search for the lowest filling of the orbitals, 2 runs (spin-polarised, light settings): 78 s (32 atoms, 4 k-points) and 2.9 min (16 atoms, 9 k-points) on 4 vCPUs (Intel Xeon).", "r²SCAN+U+rVV10 relaxation (16 atoms, 3×3×3 k-mesh, spin-polarised, 5 steps): 18 s on 16 vCPUs (Intel Xeon).", "r²SCAN+U+rVV10 single point with band energies, 2 runs (32 atoms, 48 k-points, spin-polarised): 33 s (bands at 29 k-points) and 55 s (bands at 56 k-points) on 16 vCPUs (AMD EPYC).", "Together these used 2.4 vCPU-hours."]}}